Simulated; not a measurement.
{"formula": "Ru2TiGe", "space_group": "Fm-3m", "property": "surface energy and work function", "of": {"face": "(1 0 0)", "terminations": ["2 Ru, with TiGe at 1.51 Å beneath it as cut", "TiGe, with 2 Ru at 1.51 Å beneath it as cut"]}, "method": {"name": "r²SCAN on a slab", "program": "dft", "known_error": "In our r²SCAN tests, work functions were 0.2 eV too low on average and up to 0.7 (37 faces of 16 crystals), and five elements' mean surface energies within 21% of measurement; compounds' are untested."}, "notes": ["The surface stress is rough: in our test on one face of a metal, it went from 0.8 to 1.9 N/m with the mesh and the thickness.", "The cut breaks 21.9 Ru–Ge (2.62 Å), 21.9 Ru–Ti (2.62 Å), 11.0 Ru–Ru (3.02 Å) and 11.0 Ti–Ge (3.02 Å) bonds per nm², for the two new faces together.", "The slab's two sides differ, so its energy and stress are their means, and any pair of numbers is in the order of the terminations.", "The slab is bare and stoichiometric. A learned potential (PET-OMat) chose its cut and starting positions, from which r²SCAN relaxed it, with its middle held. A reconstruction may have been missed, and no other thickness was tried.", "The remaining notes are on the crystal's structure and ground state.", "In an intermetallic compound, boride, carbide or silicide of a transition metal, the gap in r²SCAN can be too wide as well as too narrow."], "values": {"mean_surface_energy_J_per_m2": 2.94, "work_function_eV": [4.06, 3.61], "mean_tensile_surface_stress_averaged_over_directions_N_per_m": 3.7, "outer_atoms_move_out_from_slab_middle_A": [{"Ru": -0.18}, {"Ti": -0.01, "Ge": 0.06}]}, "structure": {"cell": {"a": 6.039}, "sites": [["Ru", "8c", 0.25, 0.25, 0.25], ["Ti", "4a", 0, 0, 0], ["Ge", "4b", 0.5, 0.5, 0.5]], "relaxed_in": "r²SCAN", "starting_structure": "a calculated one from the Materials Cloud three-dimensional crystals database, as copied in the data set Massive Atomic Diversity", "slab": {"atoms": 20, "thickness_A": 15.1, "surface_cell": {"a": 4.27, "b": 4.27, "gamma": 90.0}}}, "ground_state": {"method": "r²SCAN", "program": "dft", "energy_above_hull_meV_per_atom": 0, "magnetic_order": "none"}, "notes_on_the_results": {"notes": ["Another cut of this face gives 2.85 J/m²."]}, "run_times": {"this_property": ["The learned potential PET-OMat, first guess at the structure, which DFT may not use (4 atoms): 14 s on 4 vCPUs (AMD EPYC).", "The learned potential PET-OMat, screening and relaxations of candidate slabs, 3 runs (at most 112 atoms): from 25 s (1 face) to 50 s (8 faces) on 16 vCPUs, summing to 1.7 min.", "r²SCAN relaxation in a fixed cell (28 atoms, 54 k-points, cell with vacuum, 4 steps): 4 s on one H100 GPU.", "r²SCAN relaxation in a fixed cell, 5 runs (cell with vacuum): from 17 s (16 atoms, 81 k-points, 5 steps) to 75 s (32 atoms, 45 k-points, 6 steps) on 16 vCPUs, summing to 3.6 min.", "r²SCAN single point, 6 runs: from 18 s (20 atoms, 169 k-points, cell with vacuum) to 2.3 min (32 atoms, 104 k-points, cell with vacuum) on 16 vCPUs (AMD EPYC), summing to 5.3 min.", "r²SCAN single point, 5 runs: from 28 s (4 atoms, 3,211 k-points) to 65 s (16 atoms, 169 k-points, cell with vacuum) on 4 vCPUs, summing to 3.4 min.", "Together these used 3.1 vCPU-hours and 4 s of an H100.", "These runs were for 6 cuts of its faces together."]}}